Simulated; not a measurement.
{"series": "Exchange of hydroxide, oxide or water for C₆H₈O₇, to give M(V) with 1 × citrate, at a net charge of 0", "what_changes": "the element M", "about": "These values are gathered from the members' own records, and the series may have further members that aren't given here. A pair of members is compared in the methods that have both. The methods disagree on it if two put it in opposite orders, each by more than any stated margin, and it's otherwise too close to tell if one is within that margin. Signs are counted likewise. A percentage is null where the mean size is within the margin. Agreement between methods doesn't show that they're right.", "quantities": [{"quantity": "log₁₀ K of exchange, with 12 outer waters", "methods_and_checks": ["Single points in def2-TZVPD and SMD water, with any CCSD(T) in a local approximation (DLPNO) and near its basis limit, on B3LYP-D4's structures and vibrations of the lowest forms that a learned potential proposed, at 25 °C. Any CCSD(T) has ωB97M-V's outer waters. All methods share their arrangements, which scatter by about 6 kJ/mol a solute, so small differences between members may be chance. We found too few measured constants of this sort to check it. As a rough guide, this is the check of our binding constants. Against 553 binding constants that were measured, or follow from measured constants, ωB97M-V's values with 12 outer waters were 2.5 powers of ten off on average (50% of their mean size), with a mean error of +1.8."], "members": [{"member": "V", "note": "[VO(OH)₃] + C₆H₈O₇ ⇌ [VO(C₆H₆O₇)(OH)(H₂O)] + H₂O.", "ωB97M-V": 4.4, "PBE0-D3(BJ)": 2.4, "r²SCAN-D4": 4.0}, {"member": "Nb", "note": "[NbO(OH)₃(H₂O)₂] + C₆H₈O₇ ⇌ [Nb(C₆H₆O₇)(OH)₃] + 3 H₂O.", "ωB97M-V": 4.1, "PBE0-D3(BJ)": 7.7, "r²SCAN-D4": 6.3}, {"member": "Mo", "note": "[MoO(OH)₃(H₂O)] + C₆H₈O₇ ⇌ [MoO(C₆H₅O₇)(H₂O)₂] + 2 H₂O.", "ωB97M-V": 7.7, "PBE0-D3(BJ)": 7.5, "r²SCAN-D4": 7.0}, {"member": "Ta", "note": "[TaO(OH)₃(H₂O)₂] + C₆H₈O₇ ⇌ [Ta(C₆H₆O₇)(OH)₃(H₂O)] + 2 H₂O.", "ωB97M-V": 5.6, "PBE0-D3(BJ)": 7.2, "r²SCAN-D4": 5.5}, {"member": "W", "note": "[WO(OH)₃(H₂O)₂] + C₆H₈O₇ ⇌ [WO(C₆H₆O₇)(OH)(H₂O)] + 3 H₂O.", "ωB97M-V": 2.4, "PBE0-D3(BJ)": 6.1, "r²SCAN-D4": 3.4}], "agreement": {"margin": 0.5, "all methods": {"on_each_member's_sign": {"agree": 5, "disagree": 0}, "on_each_pair's_order": {"agree": 5, "disagree": 2, "too_close_to_tell": 3}}, "PBE0-D3(BJ) against ωB97M-V": {"on_each_member's_sign": {"agree": 5, "disagree": 0}, "on_each_pair's_order": {"agree": 5, "disagree": 1, "too_close_to_tell": 4}, "mean_difference": 1.34, "mean_absolute_difference_as_percent_of_the_mean_size": 45.9, "mean_absolute_difference_in_changes_between_members_as_percent_of_their_mean_size": 125.6}, "r²SCAN-D4 against ωB97M-V": {"on_each_member's_sign": {"agree": 5, "disagree": 0}, "on_each_pair's_order": {"agree": 8, "disagree": 1, "too_close_to_tell": 1}, "mean_difference": 0.4, "mean_absolute_difference_as_percent_of_the_mean_size": 18.2, "mean_absolute_difference_in_changes_between_members_as_percent_of_their_mean_size": 59.5}}}, {"quantity": "log₁₀ K of exchange, with no outer waters", "methods_and_checks": ["Single points in def2-TZVPD and SMD water, with any CCSD(T) in a local approximation (DLPNO) and near its basis limit, on B3LYP-D4's structures and vibrations of the lowest forms that a learned potential proposed, at 25 °C. Each species' form was chosen by ωB97M-V, allowing for outer waters, and so needn't be its lowest without them, or in another method. We found too few measured constants of this sort to check it. As a rough guide, this is the check of our binding constants. Against 553 binding constants that were measured, or follow from measured constants, ωB97M-V's values with no outer waters were 9.3 powers of ten off on average (185% of their mean size), with a mean error of +9.3."], "members": [{"member": "V", "note": "[VO(OH)₃] + C₆H₈O₇ ⇌ [VO(C₆H₆O₇)(OH)(H₂O)] + H₂O.", "ωB97M-V": 0.1, "PBE0-D3(BJ)": 0.0, "r²SCAN-D4": 2.3, "LC-ωPBE-D3(BJ)": 0.4}, {"member": "Nb", "note": "[NbO(OH)₃(H₂O)₂] + C₆H₈O₇ ⇌ [Nb(C₆H₆O₇)(OH)₃] + 3 H₂O.", "ωB97M-V": 8.1, "PBE0-D3(BJ)": 10.3, "r²SCAN-D4": 9.6, "LC-ωPBE-D3(BJ)": 10.4}, {"member": "Mo", "note": "[MoO(OH)₃(H₂O)] + C₆H₈O₇ ⇌ [MoO(C₆H₅O₇)(H₂O)₂] + 2 H₂O.", "ωB97M-V": 5.6, "PBE0-D3(BJ)": 5.4, "r²SCAN-D4": 5.4, "LC-ωPBE-D3(BJ)": 6.9}, {"member": "Ta", "note": "[TaO(OH)₃(H₂O)₂] + C₆H₈O₇ ⇌ [Ta(C₆H₆O₇)(OH)₃(H₂O)] + 2 H₂O.", "ωB97M-V": 12.5, "PBE0-D3(BJ)": 14.0, "r²SCAN-D4": 13.1, "LC-ωPBE-D3(BJ)": 14.4}, {"member": "W", "note": "[WO(OH)₃(H₂O)₂] + C₆H₈O₇ ⇌ [WO(C₆H₆O₇)(OH)(H₂O)] + 3 H₂O.", "ωB97M-V": 7.7, "PBE0-D3(BJ)": 9.2, "r²SCAN-D4": 7.9, "LC-ωPBE-D3(BJ)": 9.9}], "agreement": {"margin": 0.5, "all methods": {"on_each_member's_sign": {"agree": 4, "disagree": 0, "too_close_to_tell": 1}, "on_each_pair's_order": {"agree": 9, "disagree": 0, "too_close_to_tell": 1}}, "PBE0-D3(BJ) against ωB97M-V": {"on_each_member's_sign": {"agree": 4, "disagree": 0, "too_close_to_tell": 1}, "on_each_pair's_order": {"agree": 9, "disagree": 0, "too_close_to_tell": 1}, "mean_difference": 0.98, "mean_absolute_difference_as_percent_of_the_mean_size": 16.2, "mean_absolute_difference_in_changes_between_members_as_percent_of_their_mean_size": 23.4}, "r²SCAN-D4 against ωB97M-V": {"on_each_member's_sign": {"agree": 4, "disagree": 0, "too_close_to_tell": 1}, "on_each_pair's_order": {"agree": 9, "disagree": 0, "too_close_to_tell": 1}, "mean_difference": 0.86, "mean_absolute_difference_as_percent_of_the_mean_size": 13.8, "mean_absolute_difference_in_changes_between_members_as_percent_of_their_mean_size": 22.3}, "LC-ωPBE-D3(BJ) against ωB97M-V": {"on_each_member's_sign": {"agree": 4, "disagree": 0, "too_close_to_tell": 1}, "on_each_pair's_order": {"agree": 9, "disagree": 0, "too_close_to_tell": 1}, "mean_difference": 1.6, "mean_absolute_difference_as_percent_of_the_mean_size": 23.5, "mean_absolute_difference_in_changes_between_members_as_percent_of_their_mean_size": 17.9}}}, {"quantity": "the product's shortest bond from the centre to that ligand, in Å", "methods_and_checks": ["B3LYP-D4 in C-PCM water, with no outer waters. Each species' form was chosen by ωB97M-V, allowing for outer waters, and so needn't be its lowest without them, or in another method."], "members": [{"member": "V", "note": "In [VO(C₆H₆O₇)(OH)(H₂O)].", "B3LYP-D4": 1.809}, {"member": "Nb", "note": "In [Nb(C₆H₆O₇)(OH)₃].", "B3LYP-D4": 1.97}, {"member": "Mo", "note": "In [MoO(C₆H₅O₇)(H₂O)₂].", "B3LYP-D4": 1.903}, {"member": "Ta", "note": "In [Ta(C₆H₆O₇)(OH)₃(H₂O)].", "B3LYP-D4": 1.996}, {"member": "W", "note": "In [WO(C₆H₆O₇)(OH)(H₂O)].", "B3LYP-D4": 1.999}]}]}